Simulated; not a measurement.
{"series": "elimination from an adsorbed fragment, as the site changes (reaction: GeH₃* + H* → GeH₂* + H₂(g); crystal: Si; face: (001)-2×1; cover of the other sites: H)", "what_changes": "the site", "about": "These values are gathered from the members' own records, and the series may have further members that aren't given here. A pair of members is compared in the methods that have both. The methods disagree on it if two put it in opposite orders, each by more than any stated margin, and it's otherwise too close to tell if one is within that margin. Signs are counted likewise. A percentage is null where the mean size is within the margin. Agreement between methods doesn't show that they're right.", "quantities": [{"quantity": "the barrier from the lowest earlier minimum on the surface to the saddle, in eV", "methods_and_checks": [{"for": ["at neighbouring atoms of two dimers in one row (Si–GeH₃ and Si–H)"], "about": "Plane-wave PAW DFT on slabs in the DFT code, with no zero-point terms. A learned potential proposed the structures, r²SCAN+rVV10 converged them, and any other method is a single point on those. This sort of step hasn't been checked against measurements. Where 17 of our saddles' energies from the gas were set against experiments, mostly for small molecules on silicon and metals, r²SCAN+rVV10 was off by 0.38 eV on average (70% of their mean size), and too low in 16. On the same structures the error was 0.30 eV (55%) in rev-vdW-DF2, 0.28 eV (51%) in RPBE. RPBE has no dispersion term, so can put a state that dispersion binds, as it does a large adsorbed molecule, far too high. The methods' agreement is therefore also counted without it. A value “on a cluster” is a hybrid's on the slab, corrected to the named method on a cluster that is cut from it, and so isn't independent of that hybrid's."}, {"for": ["at the two atoms of one dimer (Si–GeH₃ and Si–H)"], "about": "Plane-wave PAW DFT on slabs in the DFT code, with no zero-point terms. A learned potential proposed the structures, r²SCAN+rVV10 converged them, and any other method is a single point on those. This sort of step hasn't been checked against measurements. Where 17 of our saddles' energies from the gas were set against experiments, mostly for small molecules on silicon and metals, r²SCAN+rVV10 was off by 0.38 eV on average (70% of their mean size), and too low in 16. On the same structures the error was 0.30 eV (55%) in rev-vdW-DF2, 0.28 eV (51%) in RPBE. RPBE has no dispersion term, so can put a state that dispersion binds, as it does a large adsorbed molecule, far too high. The methods' agreement is therefore also counted without it."}], "members": [{"member": "at neighbouring atoms of two dimers in one row (Si–GeH₃ and Si–H)", "r²SCAN+rVV10": 2.83, "CCSD(T) on a cluster": 3.18, "HSE06-D3(BJ)": 2.84, "rev-vdW-DF2": 2.61, "RPBE": 2.71, "ωB97M-V": 3.11}, {"member": "at the two atoms of one dimer (Si–GeH₃ and Si–H)", "note": "Its own record lists a doubt.", "r²SCAN+rVV10": 2.45, "HSE06-D3(BJ)": 2.47, "rev-vdW-DF2": 2.26, "RPBE": 2.29, "ωB97M-V": 2.82}], "agreement": {"margin": 0.03, "all methods but CCSD(T) on a cluster and RPBE": {"on_each_member's_sign": {"agree": 2, "disagree": 0}, "on_each_pair's_order": {"agree": 1, "disagree": 0}}, "all methods": {"on_each_member's_sign": {"agree": 2, "disagree": 0}, "on_each_pair's_order": {"agree": 1, "disagree": 0}}, "HSE06-D3(BJ) against r²SCAN+rVV10": {"on_each_member's_sign": {"agree": 2, "disagree": 0}, "on_each_pair's_order": {"agree": 1, "disagree": 0}, "mean_difference": 0.015, "mean_absolute_difference_as_percent_of_the_mean_size": 0.6, "mean_absolute_difference_in_changes_between_members_as_percent_of_their_mean_size": 2.6}, "rev-vdW-DF2 against r²SCAN+rVV10": {"on_each_member's_sign": {"agree": 2, "disagree": 0}, "on_each_pair's_order": {"agree": 1, "disagree": 0}, "mean_difference": -0.205, "mean_absolute_difference_as_percent_of_the_mean_size": 7.8, "mean_absolute_difference_in_changes_between_members_as_percent_of_their_mean_size": 7.9}, "ωB97M-V against r²SCAN+rVV10": {"on_each_member's_sign": {"agree": 2, "disagree": 0}, "on_each_pair's_order": {"agree": 1, "disagree": 0}, "mean_difference": 0.325, "mean_absolute_difference_as_percent_of_the_mean_size": 12.3, "mean_absolute_difference_in_changes_between_members_as_percent_of_their_mean_size": 23.7}, "RPBE against r²SCAN+rVV10": {"on_each_member's_sign": {"agree": 2, "disagree": 0}, "on_each_pair's_order": {"agree": 1, "disagree": 0}, "mean_difference": -0.14, "mean_absolute_difference_as_percent_of_the_mean_size": 5.3, "mean_absolute_difference_in_changes_between_members_as_percent_of_their_mean_size": 10.5}}}, {"quantity": "the largest rise on the whole way from the reactants to the products, any desorption included, in eV", "methods_and_checks": [{"for": ["at neighbouring atoms of two dimers in one row (Si–GeH₃ and Si–H)"], "about": "Plane-wave PAW DFT on slabs in the DFT code, with no zero-point terms. A learned potential proposed the structures, r²SCAN+rVV10 converged them, and any other method is a single point on those. This sort of step hasn't been checked against measurements. Where 17 of our saddles' energies from the gas were set against experiments, mostly for small molecules on silicon and metals, r²SCAN+rVV10 was off by 0.38 eV on average (70% of their mean size), and too low in 16. On the same structures the error was 0.30 eV (55%) in rev-vdW-DF2, 0.28 eV (51%) in RPBE. RPBE has no dispersion term, so can put a state that dispersion binds, as it does a large adsorbed molecule, far too high. The methods' agreement is therefore also counted without it. A value “on a cluster” is a hybrid's on the slab, corrected to the named method on a cluster that is cut from it, and so isn't independent of that hybrid's."}, {"for": ["at the two atoms of one dimer (Si–GeH₃ and Si–H)"], "about": "Plane-wave PAW DFT on slabs in the DFT code, with no zero-point terms. A learned potential proposed the structures, r²SCAN+rVV10 converged them, and any other method is a single point on those. This sort of step hasn't been checked against measurements. Where 17 of our saddles' energies from the gas were set against experiments, mostly for small molecules on silicon and metals, r²SCAN+rVV10 was off by 0.38 eV on average (70% of their mean size), and too low in 16. On the same structures the error was 0.30 eV (55%) in rev-vdW-DF2, 0.28 eV (51%) in RPBE. RPBE has no dispersion term, so can put a state that dispersion binds, as it does a large adsorbed molecule, far too high. The methods' agreement is therefore also counted without it."}], "members": [{"member": "at neighbouring atoms of two dimers in one row (Si–GeH₃ and Si–H)", "r²SCAN+rVV10": 2.83, "CCSD(T) on a cluster": 3.18, "HSE06-D3(BJ)": 2.84, "rev-vdW-DF2": 2.61, "RPBE": 2.71, "ωB97M-V": 3.11}, {"member": "at the two atoms of one dimer (Si–GeH₃ and Si–H)", "note": "Its own record lists a doubt.", "r²SCAN+rVV10": 2.45, "HSE06-D3(BJ)": 2.47, "rev-vdW-DF2": 2.33, "RPBE": 2.29, "ωB97M-V": 2.82}], "agreement": {"margin": 0.03, "all methods but CCSD(T) on a cluster and RPBE": {"on_each_member's_sign": {"agree": 2, "disagree": 0}, "on_each_pair's_order": {"agree": 1, "disagree": 0}}, "all methods": {"on_each_member's_sign": {"agree": 2, "disagree": 0}, "on_each_pair's_order": {"agree": 1, "disagree": 0}}, "HSE06-D3(BJ) against r²SCAN+rVV10": {"on_each_member's_sign": {"agree": 2, "disagree": 0}, "on_each_pair's_order": {"agree": 1, "disagree": 0}, "mean_difference": 0.015, "mean_absolute_difference_as_percent_of_the_mean_size": 0.6, "mean_absolute_difference_in_changes_between_members_as_percent_of_their_mean_size": 2.6}, "rev-vdW-DF2 against r²SCAN+rVV10": {"on_each_member's_sign": {"agree": 2, "disagree": 0}, "on_each_pair's_order": {"agree": 1, "disagree": 0}, "mean_difference": -0.17, "mean_absolute_difference_as_percent_of_the_mean_size": 6.4, "mean_absolute_difference_in_changes_between_members_as_percent_of_their_mean_size": 26.3}, "ωB97M-V against r²SCAN+rVV10": {"on_each_member's_sign": {"agree": 2, "disagree": 0}, "on_each_pair's_order": {"agree": 1, "disagree": 0}, "mean_difference": 0.325, "mean_absolute_difference_as_percent_of_the_mean_size": 12.3, "mean_absolute_difference_in_changes_between_members_as_percent_of_their_mean_size": 23.7}, "RPBE against r²SCAN+rVV10": {"on_each_member's_sign": {"agree": 2, "disagree": 0}, "on_each_pair's_order": {"agree": 1, "disagree": 0}, "mean_difference": -0.14, "mean_absolute_difference_as_percent_of_the_mean_size": 5.3, "mean_absolute_difference_in_changes_between_members_as_percent_of_their_mean_size": 10.5}}}, {"quantity": "the reaction energy, in eV", "methods_and_checks": [{"for": ["at neighbouring atoms of two dimers in one row (Si–GeH₃ and Si–H)"], "about": "Plane-wave PAW DFT on slabs in the DFT code, with no zero-point terms. A learned potential proposed the structures, r²SCAN+rVV10 converged them, and any other method is a single point on those. This sort of step hasn't been checked against measurements. Where 17 of our saddles' energies from the gas were set against experiments, mostly for small molecules on silicon and metals, r²SCAN+rVV10 was off by 0.38 eV on average (70% of their mean size), and too low in 16. On the same structures the error was 0.30 eV (55%) in rev-vdW-DF2, 0.28 eV (51%) in RPBE. RPBE has no dispersion term, so can put a state that dispersion binds, as it does a large adsorbed molecule, far too high. The methods' agreement is therefore also counted without it. A value “on a cluster” is a hybrid's on the slab, corrected to the named method on a cluster that is cut from it, and so isn't independent of that hybrid's."}, {"for": ["at the two atoms of one dimer (Si–GeH₃ and Si–H)"], "about": "Plane-wave PAW DFT on slabs in the DFT code, with no zero-point terms. A learned potential proposed the structures, r²SCAN+rVV10 converged them, and any other method is a single point on those. This sort of step hasn't been checked against measurements. Where 17 of our saddles' energies from the gas were set against experiments, mostly for small molecules on silicon and metals, r²SCAN+rVV10 was off by 0.38 eV on average (70% of their mean size), and too low in 16. On the same structures the error was 0.30 eV (55%) in rev-vdW-DF2, 0.28 eV (51%) in RPBE. RPBE has no dispersion term, so can put a state that dispersion binds, as it does a large adsorbed molecule, far too high. The methods' agreement is therefore also counted without it."}], "members": [{"member": "at neighbouring atoms of two dimers in one row (Si–GeH₃ and Si–H)", "r²SCAN+rVV10": 1.12, "CCSD(T) on a cluster": 1.24, "HSE06-D3(BJ)": 1.16, "rev-vdW-DF2": 0.97, "RPBE": 0.9, "ωB97M-V": 1.28}, {"member": "at the two atoms of one dimer (Si–GeH₃ and Si–H)", "note": "Its own record lists a doubt.", "r²SCAN+rVV10": 1.27, "HSE06-D3(BJ)": 1.35, "rev-vdW-DF2": 1.19, "RPBE": 1.1, "ωB97M-V": 1.45}], "agreement": {"margin": 0.03, "all methods but CCSD(T) on a cluster and RPBE": {"on_each_member's_sign": {"agree": 2, "disagree": 0}, "on_each_pair's_order": {"agree": 1, "disagree": 0}}, "all methods": {"on_each_member's_sign": {"agree": 2, "disagree": 0}, "on_each_pair's_order": {"agree": 1, "disagree": 0}}, "HSE06-D3(BJ) against r²SCAN+rVV10": {"on_each_member's_sign": {"agree": 2, "disagree": 0}, "on_each_pair's_order": {"agree": 1, "disagree": 0}, "mean_difference": 0.06, "mean_absolute_difference_as_percent_of_the_mean_size": 5.0, "mean_absolute_difference_in_changes_between_members_as_percent_of_their_mean_size": 26.7}, "rev-vdW-DF2 against r²SCAN+rVV10": {"on_each_member's_sign": {"agree": 2, "disagree": 0}, "on_each_pair's_order": {"agree": 1, "disagree": 0}, "mean_difference": -0.115, "mean_absolute_difference_as_percent_of_the_mean_size": 9.6, "mean_absolute_difference_in_changes_between_members_as_percent_of_their_mean_size": 46.7}, "ωB97M-V against r²SCAN+rVV10": {"on_each_member's_sign": {"agree": 2, "disagree": 0}, "on_each_pair's_order": {"agree": 1, "disagree": 0}, "mean_difference": 0.17, "mean_absolute_difference_as_percent_of_the_mean_size": 14.2, "mean_absolute_difference_in_changes_between_members_as_percent_of_their_mean_size": 13.3}, "RPBE against r²SCAN+rVV10": {"on_each_member's_sign": {"agree": 2, "disagree": 0}, "on_each_pair's_order": {"agree": 1, "disagree": 0}, "mean_difference": -0.195, "mean_absolute_difference_as_percent_of_the_mean_size": 16.3, "mean_absolute_difference_in_changes_between_members_as_percent_of_their_mean_size": 33.3}}}]}